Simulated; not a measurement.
{"formula": "ZnCoPuO6", "space_group": "P-31c", "property": "relaxed structure and formation energy", "method": {"name": "r²SCAN+U (U = 2.3 eV on Co and 1 eV on Pu)", "program": "dft", "known_error": "On 18 oxides and halides of Np and Pu in our tests, each left out of the fit of its elements' energies, it missed measured formation enthalpies by 0.04 eV per atom on average, but, partly against estimated enthalpies, it put some halides 0.05 to 0.27 too low."}, "notes": ["A learned potential took the relaxation's first steps, and DFT finished it. No distortion of lower symmetry was looked for, except any that an order of spins or orbitals brings, so the crystal may be unstable against one.", "The values with spin–orbit coupling rest on a further run, with no atom moved and the spins started along c. All the others leave it out.", "The hull is built from a list of measured and predicted phases of these elements, in the same method. Most of those were relaxed by a learned potential and then loosely by DFT, which in a few left the potential's cell as it was.", "The energies of the metals with a U, and of O₂, F₂ and Cl₂, each have a shift that is fitted to measured formation enthalpies.", "The density takes Pu's mass number as 244.", "The formation energy is relative to hcp Zn, Co's fitted energy, Pu's fitted energy and O₂'s fitted energy.", "Our list of phases has no other structure of this formula, so none was compared.", "The moments on plutonium are the spins alone, without the orbital moment, which opposes the spin and is usually as large or larger. The real moments on plutonium, and their order, may be quite different, or they may vanish.", "Plutonium has no stable isotope, so this crystal is radioactive.", "The formation energy isn't corrected for spin–orbit coupling.", "In our tests on NpO₂ and PuO₂, the gap in r²SCAN+U was 0.9 to 1.4 eV too narrow (against the measured gaps in McCleskey et al., J. Appl. Phys. 113, 013515, 2013).", "With spin–orbit coupling a gap in r²SCAN+U is usually too narrow, so it needn't be nearer the real one than the gap without.", "r²SCAN+U can choose the wrong magnetic order, or give one to a crystal that really has none."], "caution": "Some of these results are doubtful; see the notes after them.", "values": {"formation_energy_eV_per_atom": -1.741, "energy_above_hull_meV_per_atom": 213, "band_gap_eV": 1.34, "gap_is_direct": false, "least_direct_gap_eV": 1.37, "density_g_per_cm3": 7.82, "volume_Å3_per_atom": 10.95, "magnetic_order": "ferromagnetic", "kind_of_order_is_decided_in_this_method": false, "net_moment_μB_per_formula_unit": 1.0, "band_gap_with_spin_orbit_eV": 1.09, "dimensions_of_bonding": 3, "is_polar": false, "nearest_neighbours_Å": {"Co–O": 1.91, "Pu–O": 2.01, "Zn–O": 2.11}, "neighbours": {"Zn": "6 O at 2.11 Å [ZnO₆ octahedron]", "Co": "6 O at 1.91 Å [CoO₆ octahedron]", "Pu": "6 O at 2.01 Å [PuO₆ octahedron, angles 82 to 94°]", "O": "1 Co at 1.91 Å, 1 Pu at 2.01 Å and 1 Zn at 2.11 Å"}, "shortest_distances_of_other_pairs_Å": {"Co–Pu": 2.89, "Zn–Co": 3.68, "Zn–Pu": 3.68}, "lowest_mixture_of_other_formulas": [{"formula": "ZnCo2O4", "space_group": "Fd-3m", "share_of_atoms": 0.389, "formation_energy_eV_per_atom": -1.439, "structure_is_from": "the Materials Project"}, {"formula": "PuO2", "space_group": "Fm-3m", "share_of_atoms": 0.333, "formation_energy_eV_per_atom": -3.613, "structure_is_from": "the Materials Project"}, {"formula": "O2", "share_of_atoms": 0.167}, {"formula": "ZnO", "space_group": "P6_3mc", "share_of_atoms": 0.111, "formation_energy_eV_per_atom": -1.71, "structure_is_from": "the Materials Project"}], "energy_above_that_mixture_meV_per_atom": 213}, "structure": {"cell": {"a": 5.013, "c": 9.06}, "sites": [["Zn", "2b", 0, 0, 0], ["Co", "2c", "1/3", "2/3", 0.25], ["Pu", "2d", "2/3", "1/3", 0.25], ["O", "12i", 0.0153, 0.3532, 0.1326]], "relaxed_in": "r²SCAN+U (U = 2.3 eV on Co and 1 eV on Pu)", "before_relaxation": {"source": "a calculated one from the Alexandria database", "space_group": "P-31c", "cell": {"a": 5.053, "c": 9.252}, "sites": [["Zn", "2b", 0, 0, 0], ["Co", "2c", "1/3", "2/3", 0.25], ["Pu", "2d", "2/3", "1/3", 0.25], ["O", "12i", 0.0147, 0.3535, 0.1333]]}}, "notes_on_the_results": {"notes": ["Another state ties with parallel spins, which are shown by convention.", "Through its 6 O, Zn shares corners with 6 Co and 6 Pu. Through its 6 O, Co shares edges with 3 Pu, and corners with 6 Zn. Through its 6 O, Pu shares edges with 3 Co, and corners with 6 Zn.", "The magnetic order is undecided, since the lowest states are too close to rank with confidence.", "The gap depends on the order: in r²SCAN+U and on the same k-points, another state, with opposed spins and no net moment, has a gap that is 0.09 eV wider.", "Occupations of the d and f shells' natural orbitals, out of 1 for each spin, with U = 2.3 eV on Co and 1 eV on Pu: Co, majority 0.98 × 3, 0.35 × 2 and minority 0.98 × 2, 0.96, 0.36 × 2; Pu, majority 0.99, 0.54 × 2, 0.50, 0.22 × 2, 0.21 and minority 0.36 × 3, 0.19 × 2, 0.18, 0.01. These 5f orbitals are found without spin–orbit coupling, which would mix them, so the real states are combinations of them.", "The electrons with a U may settle in several states, and this is the lowest that a search found in this cell.", "The band gap is indirect, from M to Γ. Both edges of the gap belong to the majority spin. The least direct gap within one spin lies at Γ."]}, "run_times": {"relaxation_and_ground_state": ["The learned potential PET-OMat, first guess at the structure, which DFT may not use (18 atoms): 14 s on 4 vCPUs (AMD EPYC).", "r²SCAN+U single point, 25 runs (18 atoms): from 8 s (48 k-points, light settings) to 13 min (75 k-points, spin-polarised) on 4 vCPUs (Intel Xeon), summing to 71 min.", "r²SCAN+U single point, 12 runs (spin-polarised): from 23 s (18 atoms, 192 k-points, light settings) to 79 s (18 atoms, 150 k-points, light settings) on 16 vCPUs, summing to 8.7 min.", "r²SCAN+U search for the lowest filling of the orbitals, 3 runs (18 atoms, spin-polarised, light settings): from 17 s (18 k-points) to 12 min (12 k-points) on 4 vCPUs (Intel Xeon), summing to 16 min.", "r²SCAN+U relaxation, 2 runs (18 atoms, spin-polarised): 37 s (75 k-points, 4 steps) and 54 s (48 k-points, 6 steps) on 16 vCPUs (Intel Xeon).", "r²SCAN+U single point with band energies, 2 runs (18 atoms, 256 k-points, spin-polarised): 29 s (bands at 51 k-points) and 35 s (bands at 22 k-points) on 16 vCPUs (Intel Xeon).", "r²SCAN+U single point with band energies (18 atoms, 48 k-points, bands at 12 k-points, spin-polarised): 45 s on 4 vCPUs (Intel Xeon).", "r²SCAN+U+SOC single point with band energies, 2 runs (18 atoms, 48 k-points): 76 s (bands at 12 k-points) and 3.2 min (with a search for the band edges over many further k-points) on 16 vCPUs (Intel Xeon).", "Together these used 10 vCPU-hours."]}}